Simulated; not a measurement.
{"property": "formation energy and charge levels of a defect in a 2D semiconductor or insulator", "host": "monolayer WS₂ (2H) under 2% biaxial tension", "formula": "WS2", "defect": "the atoms of CH on a site of S", "symbol": "CH_S", "series": ["Groups on a site of S, in monolayer WS₂ under 2% biaxial tension, with what is put in changing", "CH_S in monolayer WS₂, with the biaxial strain changing"], "method": "Plane-wave PAW DFT in our DFT code, on a free-standing monolayer that repeats only in its plane, with no symmetry and no vibrations. r²SCAN+rVV10 made 67 rough relaxations in a cell of 48 sites at one k-point, from different sites, remade bonds, random moves and net spins, and from the lowest neutral shapes among 120 relaxations in a learned potential. The search had no starts from the learned potential PET-MAD. In 3,051 other cases its starts gave a neutral form over 0.1 eV (4% of a typical gap) below the other first starts' in 1.0%, and such a form of another defect in 2.4%. That test covered only neutral states. r²SCAN+rVV10 relaxed the lowest few at each charge in the main cell of 108 sites at Γ, and HSE06, which has no dispersion here, relaxed the lowest few of those, and each charge's shape at the next. r²SCAN+rVV10 also tried HSE06's lowest. rev-vdW-DF2 relaxed only r²SCAN+rVV10's lowest, or failing that HSE06's. Each of these three functionals has its own lattice, which is strained and held. Forces were brought under 0.025 eV/Å. The charges from −2 to +2 were tried. The screened hybrid is a single point on HSE06's structure. It is r²SCAN with a share of exact exchange that follows the sheet's calculated screening, from 6% at short range to 100% at long range. Spin–orbit coupling is only in the values that name it, which are single points with any moment along the normal. Each listed charge's lowest state in the main cell was tested by our DFT code's search for lower electronic states. A charged cell is corrected to a lone defect by our own form of the dielectric-slab correction (after Komsa and others, Phys. Rev. X 4, 031044), with r²SCAN+rVV10's static polarisabilities and the far atoms' potentials. VASP 6.6.1 repeated r²SCAN+rVV10's structures as single points.", "lab_check_and_known_error": "This kind missed its lab check for levels, sites and ionisation energies, and passed it for the type of doping. The levels were measured by tunnelling in Mo and W dichalcogenides on substrates, while these sheets are free, and are themselves uncertain by 0.1 to 0.35 eV. With spin–orbit shifts added, HSE06's one-electron levels missed 21 measured depths by 0.30 eV on average (14% of the gap, against a mark of 10%), mostly by being shallower, and ordered 87% of clearly different pairs rightly. Its charge transition levels missed 12 by 0.29 eV (15%), the screened hybrid's by 0.27 (14%), and both ordered only 55% rightly. HSE06 had the measured type of doping in 24 of 26 cases, and the site, shape or spin in 10 of 14, some of them measured on thicker crystals, and two hosts' ionisation energies missed by 3% on average. Before doubtful measurements were set aside those were 25 of 29, 10 of 15 and, for three hosts, 6%. No formation energy was checked against a measurement. In r²SCAN+rVV10, and mostly in Mo and W dichalcogenides, a cell about twice as large moved formation energies and levels by 0.02 eV on average (under 1% of the mean energy or gap), though a shallow carrier's can move by 0.2. In that functional VASP repeated 49 formation energies to 0.02 eV on average (0.7% of their mean size), and 99 levels to under 0.01 eV (0.3% of the gap). In 59 cases from across this kind, a search with three times the starts found an HSE06 state that was over 0.1 eV lower (4% of a typical gap) at 10 of 195 charges, by up to 0.85 eV, though at none in a Mo or W dichalcogenide.", "definitions": "A defect counts as named while its guests stay near their sites and no other atom leaves its own by most of a bond. Other defects of the same atoms, such as swaps, weren't searched in full. Charge transition levels are thermodynamic, between the lowest shapes and spins found at each charge, and include the weakly screened energy of charging a sheet in vacuum. Of the band gaps, only the screened hybrid's and G₀W₀'s have that energy too, so a level just beyond another method's edge (a negative depth) can be inside a free sheet's gap. The screened hybrid's depths can be a few tenths of an eV too large, as its gap is mostly wider than G₀W₀'s and lacks spin–orbit coupling. A substrate or a dielectric would narrow the gap, and make donors and acceptors shallower. A carrier spreads over the cell if its mean weight on the outer half of the atoms is over 60% of that on all. A charge that is only such a carrier isn't counted, and a method that doesn't hold a charge has no value for its levels. A defect that is positive at mid-gap acts as a donor, and one that is negative as an acceptor, while a neutral one may still be a deep trap. There two charges are given where a level lies within 0.1 eV, and a neutral defect's spread carrier counts as given up. The screening length is 2π times the in-plane polarisability. One-electron levels are Kohn–Sham eigenvalues above that method's valence band, aligned by the far atoms with no charge correction. They're among the ten bands on either side of the last filled one, less those that spread over the cell. Without spin or spin–orbit coupling each holds two electrons. HSE06's solid reservoirs have r²SCAN+rVV10's cells, which are scaled to its own minimum unless they hold layers, chains or molecules. In a limit that is rich in one of the host's elements, the monolayer sets the other's, and no further compound is considered. A method in which the monolayer is unstable against its elements has no such limits. Heights count from the bent sheet, and nearest atoms are in Å from the defect's middle, with z along the normal. Moments are Hirshfeld's. A small v is a vacancy.", "notes": ["At the charge +2, r²SCAN+rVV10 didn't hold a further hole at the defect.", "At the charge +1, r²SCAN+rVV10 didn't hold a further hole at the defect.", "At the charge -2, r²SCAN+rVV10 didn't hold a further electron at the defect."], "host_values": {"lattice_constants_Å": {"HSE06": [3.222], "r²SCAN+rVV10": [3.233], "rev-vdW-DF2": [3.237]}, "bonds_in_HSE06_Å": {"W–S": [2.41]}, "band_gap_eV": {"HSE06": 1.87, "screened hybrid": 2.42, "r²SCAN+rVV10": 1.47, "rev-vdW-DF2": 1.45, "r²SCAN+rVV10 with spin–orbit coupling": 1.43}, "valence_band_from_the_vacuum_eV": {"HSE06": -6.02, "screened hybrid": -6.32, "r²SCAN+rVV10": -5.82, "rev-vdW-DF2": -5.87, "r²SCAN+rVV10 with spin–orbit coupling": -5.79}, "static_screening_length_in_r²SCAN+rVV10_Å": 39.2, "formation_energy_eV_per_formula_unit": {"HSE06": -2.7, "r²SCAN+rVV10": -2.51, "rev-vdW-DF2": -2.45}}, "formation_energy_when_neutral_eV": {"caution": "Some of these results are doubtful; see the notes after them.", "from graphite, H₂ gas and α-S": {"HSE06": 2.74, "r²SCAN+rVV10": 2.53, "rev-vdW-DF2": 2.51, "r²SCAN+rVV10 in VASP": 2.53}, "on the two limits": "They are lower bounds, since a guest's own compounds with the host's elements may form first, which can raise them by several eV.", "W-rich, with C from graphite and H from H₂ gas": {"HSE06": 1.39, "r²SCAN+rVV10": 1.28, "rev-vdW-DF2": 1.28}, "S-rich, with C from graphite and H from H₂ gas": {"HSE06": 2.74, "r²SCAN+rVV10": 2.53, "rev-vdW-DF2": 2.51}, "notes_on_the_results": {"caution": ["A carrier spreads over the cell, so this value depends on the cell's size. In r²SCAN+rVV10 it moves by +0.04 eV from Γ to the zone's boundary."]}}, "charge_with_the_Fermi_level_at_mid_gap": {"HSE06": "-1", "screened hybrid": "-1", "r²SCAN+rVV10": "-1", "rev-vdW-DF2": "-1"}, "charges_stable_within_the_gap": {"HSE06": [0, -1], "screened hybrid": [0, -1]}, "charge_transition_levels": [{"transition": "(0/-1)", "caution": "Some of these results are doubtful; see the notes after them.", "from_the_vacuum_eV": {"HSE06": -5.5, "screened hybrid": -5.49, "r²SCAN+rVV10": -5.35, "rev-vdW-DF2": -5.41, "r²SCAN+rVV10 with spin–orbit coupling": -5.33, "r²SCAN+rVV10 in VASP": -5.35}, "above_the_valence_band_eV": {"HSE06": 0.52, "screened hybrid": 0.83, "r²SCAN+rVV10": 0.46, "rev-vdW-DF2": 0.46, "r²SCAN+rVV10 with spin–orbit coupling": 0.46}, "below_the_conduction_band_eV": {"HSE06": 1.35, "screened hybrid": 1.59, "r²SCAN+rVV10": 1.01, "rev-vdW-DF2": 0.99, "r²SCAN+rVV10 with spin–orbit coupling": 0.96}, "notes_on_the_results": {"caution": ["A carrier spreads over the cell, so this is a shallow, band-like level whose depth is mostly set by the cell's size, above all in the screened hybrid. In r²SCAN+rVV10 it moves by -0.05 eV from Γ to the zone's boundary."]}}], "agreement_of_the_methods": "HSE06, r²SCAN+rVV10 and rev-vdW-DF2 agree on the sign of the formation energy from the elements, and span 0.23 eV, or 8% of the largest. HSE06, screened hybrid, r²SCAN+rVV10 and rev-vdW-DF2 agree on its charge at mid-gap. From the vacuum, the 4 functionals' (0/-1) levels span 0.15 eV, or 8% of HSE06's gap.", "states": [{"charge": 0, "method": "HSE06", "net_spin_μB": 1, "structure": "One C lies 0.45 Å inwards from a site of S, with 1 H at 1.09 Å and 3 W at 2.12 Å. One H lies 0.64 Å outwards from a site of S, with 1 C at 1.09 Å.", "largest_moments_μB": ["W 0.06", "W 0.06", "W 0.06"], "Bader_charges_e": ["C -1.01", "H +0.06"], "holes_spread_over_the_cell": 1, "one_electron_levels_in_the_gap_eV": {"HSE06": [], "r²SCAN+rVV10 with spin–orbit coupling": []}, "nearest_atoms": ["C 0.00 0.00 1.03", "H 0.00 0.00 2.12", "W 1.57 0.90 -0.08", "W 0.00 -1.80 -0.09", "W -1.56 0.90 -0.09", "S 0.01 0.00 -1.69", "S 1.58 2.74 1.48", "S -1.58 2.74 1.48", "S 1.58 -2.74 1.48", "S 3.17 0.00 1.49", "S -3.16 0.00 1.48", "S -1.58 -2.74 1.48"]}, {"charge": -1, "method": "HSE06", "net_spin_μB": 0, "structure": "One C lies 0.44 Å inwards from a site of S, with 1 H at 1.09 Å and 3 W at 2.13 Å. One H lies 0.65 Å outwards from a site of S, with 1 C at 1.09 Å.", "Bader_charges_e": ["C -1.00", "H +0.04"], "one_electron_levels_in_the_gap_eV": {"HSE06": [], "r²SCAN+rVV10 with spin–orbit coupling": []}, "charge_correction_eV": 0.75, "nearest_atoms": ["C 0.00 0.00 1.05", "H 0.00 0.00 2.13", "W 0.00 -1.80 -0.08", "W 1.56 0.90 -0.08", "W -1.56 0.90 -0.08", "S 0.00 0.00 -1.69", "S 1.58 -2.74 1.49", "S -1.58 2.73 1.49", "S 3.16 0.00 1.49", "S 1.58 2.73 1.49", "S -3.16 0.00 1.49", "S -1.58 -2.74 1.49"]}], "lowest_neutral_shapes_of_the_search": [{"method": "r²SCAN+rVV10, roughly, in the small cell", "above_the_lowest_eV": 0.0, "net_spin_μB": 1, "structure": "One C lies 0.45 Å inwards from a site of S, with 1 H at 1.09 Å and 3 W at 2.13 Å. One H lies 0.64 Å outwards from a site of S, with 1 C at 1.09 Å."}, {"method": "r²SCAN+rVV10, roughly, in the small cell", "above_the_lowest_eV": 2.04, "net_spin_μB": 1, "structure": "One C lies 0.54 Å inwards and 0.05 Å sideways from a site of S, with 3 W at 2.05 and 2.08 (×2) Å. One H lies 0.08 Å from the sheet's middle plane, in a hollow, with 3 W at 1.87 Å."}, {"method": "r²SCAN+rVV10, roughly, in the small cell", "above_the_lowest_eV": 2.22, "net_spin_μB": 1, "structure": "One C lies 0.54 Å inwards from a site of S, with 3 W at 2.05 Å. One H lies 1.24 Å beyond the sheet's outer plane of atoms, in line with a site of S along the normal, with 1 S at 1.36 Å."}], "run_times": ["r²SCAN+rVV10 single point in our DFT code (48 atoms): 14 s on 4 vCPUs (AMD EPYC).", "r²SCAN+rVV10 rough relaxations of the search, up to eight in turn, in our DFT code, 13 runs (49 atoms): 63 to 1,269 s each on 4 vCPUs (AMD EPYC 9755).", "relaxations with a learned potential, and not DFT (49 atoms): 3 s on one shared H100.", "r²SCAN+rVV10 single point in our DFT code, 4 runs (108 to 109 atoms): 74 to 159 s each on 16 vCPUs (AMD EPYC 9755, Intel Xeon).", "r²SCAN+rVV10 relaxation in our DFT code, 5 runs (109 atoms): 78 to 299 s each on 16 vCPUs (AMD EPYC 9755, Intel Xeon 6975P-C).", "HSE06 single point in our DFT code (108 atoms): 10 s on one H200.", "HSE06 relaxation in our DFT code, 2 runs (109 atoms): 15 to 18 s each on one H100.", "HSE06 search for a lower electronic state in our DFT code, 2 runs (109 atoms): 45 to 58 s each on one H100.", "r²SCAN+rVV10 search for a lower electronic state in our DFT code, 2 runs (109 atoms): 432 to 641 s each on 16 vCPUs (AMD EPYC 9755).", "screened hybrid single point in our DFT code (108 atoms): 886 s on 16 vCPUs (AMD EPYC 9755).", "screened hybrid single point with a search for a lower electronic state in our DFT code, 2 runs (109 atoms): 55 to 129 s each on one H100.", "rev-vdW-DF2 single point in our DFT code (108 atoms): 44 s on 16 vCPUs (Intel Xeon).", "rev-vdW-DF2 relaxation with a search for a lower electronic state in our DFT code, 2 runs (109 atoms): 134 to 388 s each on 16 vCPUs (AMD EPYC 9755).", "r²SCAN+rVV10 spin–orbit single point in our DFT code (108 atoms): 17 s on one H100.", "r²SCAN+rVV10 spin–orbit single point with a search for a lower electronic state in our DFT code, 2 runs (109 atoms): 21 to 39 s each on one H100."]}